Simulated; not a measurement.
{"series": "the band offsets of SiO₂ on Si(001) (model 3) and of stacks of the same bonding, by the channel's share of Ge", "what_changes": "the channel's share of Ge", "about": "These values are gathered from the members' own records, and the series may have further members that aren't given here. A pair of members is compared in the methods that have both. The methods disagree on it if two put it in opposite orders, each by more than any stated margin, and it's otherwise too close to tell if one is within that margin. Signs are counted likewise. A percentage is null where the mean size is within the margin. Agreement between methods doesn't show that they're right.", "quantities": [{"quantity": "the barrier for holes at interface 1, in eV", "methods_and_checks": ["Plane-wave PAW DFT, with waves that fade out about a cutoff of 510 eV and end at 561, the one k-point (¼, ¼, ¼) and 0.01 eV of Gaussian smearing. The meta-GGA r²SCAN and the screened hybrid HSE06 each relaxed all the atoms, at a fixed lattice. A layer's band edges are calculated apart, in the same functional on a k-mesh, and lined up by the potential at its inner atoms. They are the bulk material's, and lack a thin layer's confinement, though a monolayer's are those of the lone sheet. A crystal's have r²SCAN's shift from spin–orbit coupling, which nothing else has, and a glass's lie in the tails of its bands. Against 36 measured valence offsets at insulators, HSE06 was 0.73 eV off on average (36% of their size), mostly too low. That missed our marks, but beat predicting no change between like cases. Against 21 measured barriers for electrons, counted from either edge of the channel, HSE06 was 0.62 eV off on average (19% of their size). That missed our marks, but beat predicting no change between like cases. Laboratories differ by over 1 eV on several of these pairs, and many samples have an interlayer that these stacks lack."], "members": [{"member": "0% (from Si into amorphous SiO₂)", "note": "This stack's HSE06 barrier for holes from Si into amorphous SiO₂, as a mean over its interfaces, is 0.69 eV (15%) under the median of 4 laboratories' measurements.", "HSE06": 3.43, "HISS": 3.93, "TASK": 3.24, "r²SCAN": 2.85}, {"member": "25% (from Si₀.₇₅Ge₀.₂₅ into amorphous SiO₂)", "HSE06": 3.75, "HISS": 4.27, "TASK": 3.57, "r²SCAN": 3.15}, {"member": "50% (from Si₀.₅Ge₀.₅ into amorphous SiO₂)", "HSE06": 3.99, "HISS": 4.53, "TASK": 3.81, "r²SCAN": 3.38}], "agreement": {"margin": 0.05, "HISS against HSE06": {"on_each_member's_sign": {"agree": 3, "disagree": 0}, "on_each_pair's_order": {"agree": 3, "disagree": 0}, "mean_difference": 0.52, "mean_absolute_difference_as_percent_of_the_mean_size": 14.0, "mean_absolute_difference_in_changes_between_members_as_percent_of_their_mean_size": 7.1}, "TASK against HSE06": {"on_each_member's_sign": {"agree": 3, "disagree": 0}, "on_each_pair's_order": {"agree": 3, "disagree": 0}, "mean_difference": -0.183, "mean_absolute_difference_as_percent_of_the_mean_size": 4.9, "mean_absolute_difference_in_changes_between_members_as_percent_of_their_mean_size": 1.8}, "r²SCAN against HSE06": {"on_each_member's_sign": {"agree": 3, "disagree": 0}, "on_each_pair's_order": {"agree": 3, "disagree": 0}, "mean_difference": -0.597, "mean_absolute_difference_as_percent_of_the_mean_size": 16.0, "mean_absolute_difference_in_changes_between_members_as_percent_of_their_mean_size": 5.4}}}, {"quantity": "the barrier for electrons at interface 1, in eV", "methods_and_checks": ["Plane-wave PAW DFT, with waves that fade out about a cutoff of 510 eV and end at 561, the one k-point (¼, ¼, ¼) and 0.01 eV of Gaussian smearing. The meta-GGA r²SCAN and the screened hybrid HSE06 each relaxed all the atoms, at a fixed lattice. A layer's band edges are calculated apart, in the same functional on a k-mesh, and lined up by the potential at its inner atoms. They are the bulk material's, and lack a thin layer's confinement, though a monolayer's are those of the lone sheet. A crystal's have r²SCAN's shift from spin–orbit coupling, which nothing else has, and a glass's lie in the tails of its bands. Against 36 measured valence offsets at insulators, HSE06 was 0.73 eV off on average (36% of their size), mostly too low. That missed our marks, but beat predicting no change between like cases. Against 21 measured barriers for electrons, counted from either edge of the channel, HSE06 was 0.62 eV off on average (19% of their size). That missed our marks, but beat predicting no change between like cases. Laboratories differ by over 1 eV on several of these pairs, and many samples have an interlayer that these stacks lack."], "members": [{"member": "0% (from Si into amorphous SiO₂)", "note": "This stack's HSE06 barrier for electrons from the valence edge of Si into amorphous SiO₂, as a mean over its interfaces, is 0.55 eV (13%) under the median of 2 laboratories' measurements.", "HSE06": 2.92, "HISS": 3.21, "TASK": 4.25, "r²SCAN": 2.76}, {"member": "25% (from Si₀.₇₅Ge₀.₂₅ into amorphous SiO₂)", "HSE06": 2.81, "HISS": 3.1, "TASK": 4.09, "r²SCAN": 2.64}, {"member": "50% (from Si₀.₅Ge₀.₅ into amorphous SiO₂)", "note": "This stack's HSE06 barrier for electrons from Si₀.₅Ge₀.₅ into amorphous SiO₂, as a mean over its interfaces, is 0.70 eV (23%) under one laboratory's measurement.", "HSE06": 2.74, "HISS": 3.03, "TASK": 3.97, "r²SCAN": 2.57}], "agreement": {"margin": 0.05, "HISS against HSE06": {"on_each_member's_sign": {"agree": 3, "disagree": 0}, "on_each_pair's_order": {"agree": 3, "disagree": 0}, "mean_difference": 0.29, "mean_absolute_difference_as_percent_of_the_mean_size": 10.3, "mean_absolute_difference_in_changes_between_members_as_percent_of_their_mean_size": 0.0}, "TASK against HSE06": {"on_each_member's_sign": {"agree": 3, "disagree": 0}, "on_each_pair's_order": {"agree": 3, "disagree": 0}, "mean_difference": 1.28, "mean_absolute_difference_as_percent_of_the_mean_size": 45.3, "mean_absolute_difference_in_changes_between_members_as_percent_of_their_mean_size": 55.6}, "r²SCAN against HSE06": {"on_each_member's_sign": {"agree": 3, "disagree": 0}, "on_each_pair's_order": {"agree": 3, "disagree": 0}, "mean_difference": -0.167, "mean_absolute_difference_as_percent_of_the_mean_size": 5.9, "mean_absolute_difference_in_changes_between_members_as_percent_of_their_mean_size": 5.6}}}, {"quantity": "the barrier for holes at interface 2, in eV", "methods_and_checks": ["Plane-wave PAW DFT, with waves that fade out about a cutoff of 510 eV and end at 561, the one k-point (¼, ¼, ¼) and 0.01 eV of Gaussian smearing. The meta-GGA r²SCAN and the screened hybrid HSE06 each relaxed all the atoms, at a fixed lattice. A layer's band edges are calculated apart, in the same functional on a k-mesh, and lined up by the potential at its inner atoms. They are the bulk material's, and lack a thin layer's confinement, though a monolayer's are those of the lone sheet. A crystal's have r²SCAN's shift from spin–orbit coupling, which nothing else has, and a glass's lie in the tails of its bands. Against 36 measured valence offsets at insulators, HSE06 was 0.73 eV off on average (36% of their size), mostly too low. That missed our marks, but beat predicting no change between like cases. Against 21 measured barriers for electrons, counted from either edge of the channel, HSE06 was 0.62 eV off on average (19% of their size). That missed our marks, but beat predicting no change between like cases. Laboratories differ by over 1 eV on several of these pairs, and many samples have an interlayer that these stacks lack."], "members": [{"member": "0% (from Si into amorphous SiO₂)", "note": "This stack's HSE06 barrier for holes from Si into amorphous SiO₂, as a mean over its interfaces, is 0.69 eV (15%) under the median of 4 laboratories' measurements.", "HSE06": 4.15, "HISS": 4.64, "TASK": 3.91, "r²SCAN": 3.55}, {"member": "25% (from Si₀.₇₅Ge₀.₂₅ into amorphous SiO₂)", "HSE06": 4.38, "HISS": 4.9, "TASK": 4.13, "r²SCAN": 3.76}, {"member": "50% (from Si₀.₅Ge₀.₅ into amorphous SiO₂)", "HSE06": 4.67, "HISS": 5.21, "TASK": 4.43, "r²SCAN": 4.04}], "agreement": {"margin": 0.05, "HISS against HSE06": {"on_each_member's_sign": {"agree": 3, "disagree": 0}, "on_each_pair's_order": {"agree": 3, "disagree": 0}, "mean_difference": 0.517, "mean_absolute_difference_as_percent_of_the_mean_size": 11.7, "mean_absolute_difference_in_changes_between_members_as_percent_of_their_mean_size": 9.6}, "TASK against HSE06": {"on_each_member's_sign": {"agree": 3, "disagree": 0}, "on_each_pair's_order": {"agree": 3, "disagree": 0}, "mean_difference": -0.243, "mean_absolute_difference_as_percent_of_the_mean_size": 5.5, "mean_absolute_difference_in_changes_between_members_as_percent_of_their_mean_size": 1.9}, "r²SCAN against HSE06": {"on_each_member's_sign": {"agree": 3, "disagree": 0}, "on_each_pair's_order": {"agree": 3, "disagree": 0}, "mean_difference": -0.617, "mean_absolute_difference_as_percent_of_the_mean_size": 14.0, "mean_absolute_difference_in_changes_between_members_as_percent_of_their_mean_size": 5.8}}}, {"quantity": "the barrier for electrons at interface 2, in eV", "methods_and_checks": ["Plane-wave PAW DFT, with waves that fade out about a cutoff of 510 eV and end at 561, the one k-point (¼, ¼, ¼) and 0.01 eV of Gaussian smearing. The meta-GGA r²SCAN and the screened hybrid HSE06 each relaxed all the atoms, at a fixed lattice. A layer's band edges are calculated apart, in the same functional on a k-mesh, and lined up by the potential at its inner atoms. They are the bulk material's, and lack a thin layer's confinement, though a monolayer's are those of the lone sheet. A crystal's have r²SCAN's shift from spin–orbit coupling, which nothing else has, and a glass's lie in the tails of its bands. Against 36 measured valence offsets at insulators, HSE06 was 0.73 eV off on average (36% of their size), mostly too low. That missed our marks, but beat predicting no change between like cases. Against 21 measured barriers for electrons, counted from either edge of the channel, HSE06 was 0.62 eV off on average (19% of their size). That missed our marks, but beat predicting no change between like cases. Laboratories differ by over 1 eV on several of these pairs, and many samples have an interlayer that these stacks lack."], "members": [{"member": "0% (from Si into amorphous SiO₂)", "note": "This stack's HSE06 barrier for electrons from the valence edge of Si into amorphous SiO₂, as a mean over its interfaces, is 0.55 eV (13%) under the median of 2 laboratories' measurements.", "HSE06": 2.2, "HISS": 2.49, "TASK": 3.59, "r²SCAN": 2.06}, {"member": "25% (from Si₀.₇₅Ge₀.₂₅ into amorphous SiO₂)", "HSE06": 2.17, "HISS": 2.47, "TASK": 3.53, "r²SCAN": 2.03}, {"member": "50% (from Si₀.₅Ge₀.₅ into amorphous SiO₂)", "note": "This stack's HSE06 barrier for electrons from Si₀.₅Ge₀.₅ into amorphous SiO₂, as a mean over its interfaces, is 0.70 eV (23%) under one laboratory's measurement.", "HSE06": 2.06, "HISS": 2.35, "TASK": 3.35, "r²SCAN": 1.9}], "agreement": {"margin": 0.05, "HISS against HSE06": {"on_each_member's_sign": {"agree": 3, "disagree": 0}, "on_each_pair's_order": {"agree": 2, "disagree": 0, "too_close_to_tell": 1}, "mean_difference": 0.293, "mean_absolute_difference_as_percent_of_the_mean_size": 13.7, "mean_absolute_difference_in_changes_between_members_as_percent_of_their_mean_size": 7.1}, "TASK against HSE06": {"on_each_member's_sign": {"agree": 3, "disagree": 0}, "on_each_pair's_order": {"agree": 2, "disagree": 0, "too_close_to_tell": 1}, "mean_difference": 1.35, "mean_absolute_difference_as_percent_of_the_mean_size": 62.8, "mean_absolute_difference_in_changes_between_members_as_percent_of_their_mean_size": 71.4}, "r²SCAN against HSE06": {"on_each_member's_sign": {"agree": 3, "disagree": 0}, "on_each_pair's_order": {"agree": 2, "disagree": 0, "too_close_to_tell": 1}, "mean_difference": -0.147, "mean_absolute_difference_as_percent_of_the_mean_size": 6.8, "mean_absolute_difference_in_changes_between_members_as_percent_of_their_mean_size": 14.3}}}]}